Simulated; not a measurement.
{"formula": "CoCl2·2H2O", "space_group": "C2/m", "property": "effective masses", "method": {"name": "r²SCAN+U+rVV10 without spin–orbit coupling or phonons, as the bare bands' conductivity masses, averaged over each edge's carriers at 300 K", "program": "The DFT code and BoltzTraP2 26.3.1"}, "notes": ["A carrier's mass is the harmonic mean over directions.", "The distance to the next band is the least at one k-point, among the states within 0.1 eV of the edge.", "The moments are held in their order, which a real crystal may have lost at 300 K. Another order, even of nearly the same energy, can halve or double a heavy mass.", "Values are capped at 50 mₑ. A heavier mass is only rough, and the interpolation's noise can make it far too light.", "These masses can depend strongly on the U, and with the same U two codes differed by a quarter in one of our tests. Real carriers in such a crystal may hop as small polarons, which are left out.", "The remaining notes are on the crystal's structure and ground state.", "In our tests on oxides, the gap in r²SCAN with a U missed measured ones by 0.5 eV on average, and was about as often too wide as too narrow.", "r²SCAN+U+rVV10 can choose the wrong magnetic order, or give one to a crystal that really has none."], "caution": "Some of these results are doubtful; see the notes after them.", "values": {"electron_mass_mₑ": "over 50", "electron_masses_by_direction_mₑ": {"along c": 41, "normal to the bc plane": "over 50", "along b": "over 50"}, "electron_density_of_states_mass_mₑ": 29, "effective_density_of_conduction_states_at_300_K_per_cm3": 4e+21, "distance_to_the_next_conduction_band_of_its_spin_eV": 0.51, "hole_mass_mₑ": 1.6, "hole_masses_by_direction_mₑ": {"along c": 0.54, "normal to the bc plane": "over 50", "along b": "over 50"}, "hole_density_of_states_mass_mₑ": 5.9, "effective_density_of_valence_states_at_300_K_per_cm3": 3.6e+20, "distance_to_the_next_valence_band_of_its_spin_eV": 0.12}, "structure": {"cell": {"a": 7.231, "b": 8.457, "c": 3.51, "beta": 97.61}, "sites": [["Co", "2a", 0, 0, 0], ["O", "4g", 0, 0.2395, 0], ["H", "8j", 0.09, 0.3074, 0.1532], ["Cl", "4i", 0.2419, 0, 0.5619]], "relaxed_in": "r²SCAN+U+rVV10 (U = 2.3 eV on Co)", "starting_structure": "a measured one from the Crystallography Open Database"}, "ground_state": {"method": "r²SCAN+U+rVV10", "program": "dft", "energy_above_hull_meV_per_atom": 2, "magnetic_order": "antiferromagnetic"}, "notes_on_the_results": {"notes": ["Electrons: 40.8 mₑ along c, 310 normal to the bc plane and 760 along b, with a harmonic mean of 100. Their density-of-states mass, with all bands and valleys, is 29.2 mₑ. At the edge's own wavevector, the next band of its spin lies 0.83 eV higher. Among the states within 0.1 eV of the edge, that vertical distance falls to about 0.51 eV.", "Holes: 0.54 mₑ along c, 70 normal to the bc plane and 1800 along b, with a harmonic mean of 1.62. Their density-of-states mass, with all bands and valleys, is 5.87 mₑ. At the edge's own wavevector, the next band of its spin lies 0.25 eV lower. Among the states within 0.1 eV of the edge, that vertical distance falls to about 0.12 eV.", "The magnetic cell is twice as large as the crystal's primitive cell. That folds the bands, so the next band can be the same one, brought from another wavevector."], "on_the_method": {"known_error": "We have no test on magnets or on bands as narrow as its electrons', whose masses depend strongly on the functional and the U, and whose real carriers often hop as small polarons."}}, "run_times": {"this_property": ["r²SCAN+U+rVV10 single point with band energies, 6 runs (18 atoms, 192 k-points, spin-polarised): from 11 s (bands at 1 k-point) to 35 s (bands at 320 k-points) on 16 vCPUs (AMD EPYC), summing to 2.1 min.", "BoltzTraP2, band interpolation and Boltzmann transport (18 atoms, 10 bands, 594 irreducible k-points): 9 s on 4 vCPUs (AMD EPYC).", "Together these used 35 vCPU-minutes."]}}